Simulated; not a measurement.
{"material": "amorphous Sn₅₂Zn₄₈ oxide", "family": "amorphous oxide semiconductors", "design": {"base": "Sn", "second": "Zn", "second_percent": 48, "third": null, "third_percent": 0, "fourth": null, "fourth_percent": 0}, "nominal_atomic_percent": {"O": 60.32, "Sn": 20.63, "Zn": 19.05}, "method": "The learned potential PET-MAD-S 1.6 cooled 6 melts of about 100 atoms (starting temperature 3300 to 3800 K) at 72 to 220 K/ps, with its pressure corrected to DFT's, to 45% of their starting temperature, and then to 300 K in a few ps. r²SCAN+rVV10 then relaxed each glass's atoms and volume at 0 K. Springs kept the hot anions from pairing. So fast a quench leaves more disorder than a real glass has, and the composition may really crystallise or unmix. VASP then calculated the cells in r²SCAN+rVV10 at one k-point, without spin. A cell counts as relaxed if no force is over 0.15 eV/Å. A learned potential proposes how the ions follow a strain or a field, and directions in which it slides are pinned. That can leave one cell's modulus a fifth too high. The moduli are Voigt's averages, an upper bound. Neighbours are counted within 1.32 times the cation's usual distance to its three nearest anions, and their means are over the cations. The mean bond length averages each kind of bond's median. The formation energy is from the elements' crystals and molecules, whose runs had their own cutoff and k-meshes, with no correction. The electrons' responses are plain r²SCAN's. ε∞ is from our DFT code, by perturbation theory on a 3×3×3 mesh, with the cells as VASP had relaxed them. The ions' part of κ is VASP's, with Born charges from a finite field at one k-point. The spectrum is VASP's, of independent electrons on a 3×3×3 mesh, with the empty bands raised by HSE06's shift. Tauc's line is fitted where α is 30,000 to 200,000 per cm, and no gap is given where it ends well below the cells' lowest transitions. The index is at 633 nm, from our DFT code's ε∞, with that spectrum's dispersion.", "check_against_measurements": {"summary": "Against measurements on dense films and bulk glasses of oxides and oxynitrides, this method's mean error, and its root-mean-square error in a change, were: density 1% low and 5% (45 cases); Young's modulus 18% low and 21% (29 cases); index 1% high and 3% (34 cases); dielectric constant κ 3% low and 37% (76 cases); Tauc gap 13% low and 23% (31 cases, and 1 with no value). Over amorphous materials of all sorts, they were 1% high and 2% for 50 bond lengths, and 1% high and 13% for 53 coordination numbers. No formation energy or thermal conductivity was compared. Those cases had ε∞ from VASP's finite field at one k-point, so the index and κ with our DFT code's ε∞ haven't been compared with measurements.", "properties": {"density": {"bar": "met", "least_change_taken_as_resolved": "12%"}, "Young's modulus": {"bar": "missed, with an error in a change of 21% (23% among films), against a bar of 11% and 64% for predicting no change", "least_change_taken_as_resolved": "26%"}, "refractive index": {"bar": "missed, with an error in a change of 4.1% among films, against a bar of 3.5% and 19% for predicting no change", "least_change_taken_as_resolved": "7%"}, "dielectric constant κ": {"bar": "missed, with an error in a change of 37% (45% among films), against a bar of 15% and 90% for predicting no change", "least_change_taken_as_resolved": "57%"}, "mean bond length": {"bar": "missed, with an error in a change of 2.7% among films, against a bar of 2% and 22% for predicting no change", "least_change_taken_as_resolved": "4%"}, "mean coordination number": {"bar": "missed, with an error in a change of 13% (15% among films), against a bar of 10% and 69% for predicting no change", "least_change_taken_as_resolved": "17%"}}}, "density_g_per_cm3": {"mean": 6.19, "standard_error": 0.025, "cells": 6}, "youngs_modulus_gpa": {"mean": 115.657, "standard_error": 4.183, "cells": 6}, "refractive_index": {"mean": 2.112, "standard_error": 0.003, "cells": 4}, "static_dielectric_constant": {"mean": 14.265, "standard_error": 0.427, "cells": 4}, "mean_coordination": {"mean": 5.164, "standard_error": 0.019, "cells": 6}, "mean_bond_length_angstrom": {"mean": 2.04, "standard_error": 0.002, "cells": 6}, "formation_energy_ev_per_atom": {"mean": -1.691, "standard_error": 0.007, "cells": 6}, "reuss_lower_bound_on_youngs_modulus_gpa": 103.026, "neighbours": {"O": {"Sn": {"number": 1.975, "median_distance_angstrom": 2.06}, "Zn": {"number": 1.42, "median_distance_angstrom": 2.012}}, "Sn": {"O": {"number": 5.766, "median_distance_angstrom": 2.06}}, "Zn": {"O": {"number": 4.509, "median_distance_angstrom": 2.012}}}, "notes_on_the_results": {"remarks": ["1 of the 6 melts showed Bragg peaks at first, and ended amorphous only when cooled again, faster.", "HSE06's highest filled and lowest empty levels at Γ, which may be a defect's, lie 2.17, 2.42, 2.41, 2.37 eV apart in the cells. It puts the six levels on each side of the gap 1.21 eV further apart, on average, than r²SCAN does.", "No Tauc gap is given, since the fitted line ends below the cells' lowest transitions.", "The cells' own indices are 2.116, 2.116, 2.110, 2.105, and those cells' mean density is 6.203 g/cm³."]}, "run_times": ["melt and quench on the learned potential PET-MAD-S 1.6, 3 runs (101 atoms): 8,830 to 10,405 s each on 4 vCPUs (AMD EPYC).", "r²SCAN response to a field in our DFT code, 4 runs (98 to 101 atoms): 26 to 30 s each on one H100."]}